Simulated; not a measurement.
{"formula": "C18H18N4NiO6", "space_group": "P-1", "property": "electric field gradients and quadrupole couplings", "method": {"name": "r²SCAN+rVV10", "program": "our DFT code", "known_error": "In our tests on 74 crystals, none a known magnet or with a U, 83 quadrupole couplings lay typically 10% from the measured ones, but small ones can be far off, and in four salts with nearly degenerate d orbitals Fe's Mössbauer splittings were mostly 1.6 to 3 times too large."}, "notes": ["The gradients are for atoms at rest. Vzz is the tensor's principal value of largest size. A coupling is the size of eQVzz/h, for the isotope's tabulated quadrupole moment Q (Stone, IAEA, INDC(NDS)-0833, 2021). A site's number counts its element's sites in the structure's order.", "The gradient at Ni is less sure than the known error says. In our repeats of gradients over 0.3 × 10²¹ V/m² that passed our other checks, our DFT code's and VASP's sizes differed by over a quarter at 17 of 48 sites of Ni and 12 of 44 of Ir, against 4% of all others.", "The gradients are those of the magnetic state, whose order, uneven filling of the orbitals or slight distortion can give a site a gradient or an asymmetry that the structure's symmetry forbids. Where it makes a site's atoms differ, the largest is given. An NQR line leaves out the hyperfine field of that order, which would split it.", "Our tests had no ²H, and no ¹⁴N in a molecule. Where water or a CH₃, NH₃ or NH₄ group turns, a measured coupling is an average, and can be far smaller.", "The remaining notes are on the crystal's structure and ground state.", "Without a U, the gap in r²SCAN+rVV10 of a compound with moments on an open d shell can be several times too narrow.", "r²SCAN+rVV10 can choose the wrong magnetic order, or give one to a crystal that really has none."], "caution": "Some of these results are doubtful; see the notes after them.", "values": {"sites": {"N1": {"Vzz_1e21_V_per_m2": -4.85, "asymmetry": 0.76, "Vzz_axis": "at 51° to its shortest bond (to C)", "isotope": "14N", "quadrupole_coupling_size_MHz": 2.39, "highest_NQR_line_MHz": 2.25}, "N2": {"Vzz_1e21_V_per_m2": -5.19, "asymmetry": 0.39, "Vzz_axis": "at 90° to the line to its nearest atom, an H", "isotope": "14N", "quadrupole_coupling_size_MHz": 2.57, "highest_NQR_line_MHz": 2.17}, "H1": {"Vzz_1e21_V_per_m2": 2.88, "asymmetry": 0.06, "isotope": "2H", "quadrupole_coupling_size_MHz": 0.199, "highest_NQR_line_MHz": 0.152}, "H2": {"Vzz_1e21_V_per_m2": 2.77, "asymmetry": 0.09, "isotope": "2H", "quadrupole_coupling_size_MHz": 0.191, "highest_NQR_line_MHz": 0.148}, "H3": {"Vzz_1e21_V_per_m2": 2.92, "asymmetry": 0.09, "isotope": "2H", "quadrupole_coupling_size_MHz": 0.202, "highest_NQR_line_MHz": 0.156}, "H4": {"Vzz_1e21_V_per_m2": 2.96, "asymmetry": 0.13, "isotope": "2H", "quadrupole_coupling_size_MHz": 0.204, "highest_NQR_line_MHz": 0.16}, "H5": {"Vzz_1e21_V_per_m2": 3.76, "asymmetry": 0.1, "isotope": "2H", "quadrupole_coupling_size_MHz": 0.26, "highest_NQR_line_MHz": 0.201}, "H6": {"Vzz_1e21_V_per_m2": 2.92, "asymmetry": 0.08, "isotope": "2H", "quadrupole_coupling_size_MHz": 0.201, "highest_NQR_line_MHz": 0.155}, "H7": {"Vzz_1e21_V_per_m2": 2.99, "asymmetry": 0.16, "isotope": "2H", "quadrupole_coupling_size_MHz": 0.206, "highest_NQR_line_MHz": 0.163}, "H8": {"Vzz_1e21_V_per_m2": 2.96, "asymmetry": 0.08, "isotope": "2H", "quadrupole_coupling_size_MHz": 0.204, "highest_NQR_line_MHz": 0.158}, "H9": {"Vzz_1e21_V_per_m2": 2.82, "asymmetry": 0.03, "isotope": "2H", "quadrupole_coupling_size_MHz": 0.195, "highest_NQR_line_MHz": 0.147}, "Ni": {"Vzz_1e21_V_per_m2": -5.34, "asymmetry": 0.54, "isotope": "61Ni", "quadrupole_coupling_size_MHz": 20.9, "highest_NQR_line_MHz": 11.0}, "C1": {"Vzz_1e21_V_per_m2": 2.4, "asymmetry": 0.28}, "C2": {"Vzz_1e21_V_per_m2": -2.22, "asymmetry": 0.26}, "C3": {"Vzz_1e21_V_per_m2": 2.79, "asymmetry": 0.08}, "C4": {"Vzz_1e21_V_per_m2": -2.37, "asymmetry": 0.48}, "C5": {"Vzz_1e21_V_per_m2": -2.65, "asymmetry": 0.14}, "C6": {"Vzz_1e21_V_per_m2": 2.54, "asymmetry": 0.14}, "C7": {"Vzz_1e21_V_per_m2": 2.36, "asymmetry": 0.33}, "C8": {"Vzz_1e21_V_per_m2": 3.6, "asymmetry": 0.41}, "C9": {"Vzz_1e21_V_per_m2": 3.45, "asymmetry": 0.48}, "O1": {"Vzz_1e21_V_per_m2": -12.4, "asymmetry": 0.84, "isotope": "17O", "quadrupole_coupling_size_MHz": 7.7, "highest_NQR_line_MHz": 2.09}, "O2": {"Vzz_1e21_V_per_m2": -12.5, "asymmetry": 0.54, "isotope": "17O", "quadrupole_coupling_size_MHz": 7.76, "highest_NQR_line_MHz": 2.21}, "O3": {"Vzz_1e21_V_per_m2": -11.9, "asymmetry": 0.77, "isotope": "17O", "quadrupole_coupling_size_MHz": 7.39, "highest_NQR_line_MHz": 2.03}}}, "structure": {"cell": {"a": 6.868, "b": 8.457, "c": 8.707, "alpha": 99.91, "beta": 113.73, "gamma": 102.8}, "sites": [["N", "2i", 0.1334, 0.9864, 0.2519], ["N", "2i", 0.2656, 0.0645, 0.5415], ["H", "2i", 0.073, 0.6462, 0.0803], ["H", "2i", 0.1658, 0.4438, 0.2519], ["H", "2i", 0.1799, 0.2352, 0.3903], ["H", "2i", 0.2805, 0.9808, 0.909], ["H", "2i", 0.3188, 0.8468, 0.0108], ["H", "2i", 0.3172, 0.5332, 0.575], ["H", "2i", 0.316, 0.1362, 0.6664], ["H", "2i", 0.3782, 0.8254, 0.7348], ["H", "2i", 0.4148, 0.5433, 0.1349], ["Ni", "1a", 0, 0, 0], ["C", "2i", 0.138, 0.6844, 0.2215], ["C", "2i", 0.1703, 0.8488, 0.3116], ["C", "2i", 0.1902, 0.5725, 0.3191], ["C", "2i", 0.1917, 0.1106, 0.3928], ["C", "2i", 0.2544, 0.8971, 0.4952], ["C", "2i", 0.2755, 0.6231, 0.5022], ["C", "2i", 0.31, 0.7864, 0.5937], ["C", "2i", 0.3517, 0.279, 1.0026], ["C", "2i", 0.445, 0.4649, 0.04], ["O", "2i", 0.2004, 0.8805, 0.9299], ["O", "2i", 0.2338, 0.2324, 0.0764], ["O", "2i", 0.3928, 0.1788, 0.9015]], "relaxed_in": "r²SCAN+rVV10", "starting_structure": "a measured one from the Crystallography Open Database"}, "ground_state": {"method": "r²SCAN+rVV10", "program": "our DFT code", "energy_above_hull_meV_per_atom": 156, "magnetic_order": "ferromagnetic", "kind_of_order_is_decided_in_this_method": false}, "notes_on_the_results": {"notes": ["By Löwdin's projections, N1's p orbital along the axis of Vzz holds 1.52 electrons, and the two across it 1.24 each on average; N2's p orbital along the axis of Vzz holds 1.52 electrons, and the two across it 1.25 each on average. These counts move charge from anions to cations, so they compare only between sites with like neighbours, and to about 0.03 electron. In our tests such counts followed large changes of a gradient, but not always those of about 10%.", "Where the asymmetry is near 1, Vzz's sign and axis say little.", "The remaining notes are on the crystal's structure and ground state.", "The magnetic order is undecided, since the lowest states are too close to rank with confidence.", "The gap depends on the order: in r²SCAN+rVV10 and on the same k-points, another state, with opposed spins and no net moment, has a gap that is 0.09 eV wider."]}, "run_times": {"this_property": ["Our DFT code, r²SCAN+rVV10 single point with electric field gradients (47 atoms, 96 k-points, spin-polarised): 66 s on 16 vCPUs (AMD EPYC).", "Our DFT code, r²SCAN+rVV10 single point (47 atoms, 96 k-points, spin-polarised): 83 s on 16 vCPUs (AMD EPYC).", "Together these used 40 vCPU-minutes."]}}